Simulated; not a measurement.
{"formula": "Fr2ZnGe", "space_group": "Cmcm", "property": "refractive index and optical absorption", "method": {"name": "r²SCAN with spin–orbit coupling, by independent particles, with the shift that would give HSE06's gap without the coupling, and without excitons, local fields or phonons", "program": "dft", "known_error": "In our tests it missed 15 measured gaps of compounds of Tl, Pb or Bi by 0.4 eV on average, mostly too low, and eight refractive indices were 4% too high."}, "notes": ["Each transition is smeared by 0.1 eV, which limits how well an onset is placed.", "The remaining notes are on the crystal's structure and ground state.", "Nearly all the compounds of Fr from which the hull is built are copies of like elements' compounds, so a missing competing phase is likelier than usual."], "caution": "The crystal's structure or ground state is in some doubt; see the notes after the results.", "values": {"refractive_index_at_long_wavelengths": 3.24, "electronic_permittivity": 10.5, "refractive_index_at_589_nm": 3.62, "refractive_index_at_589_nm_by_polarisation": {"along a": 3.13, "along b": 3.88, "along c": 3.85}, "birefringence_at_long_wavelengths": 0.589, "birefringence_at_589_nm": 0.749, "abbe_number": null, "onset_of_direct_absorption_at_1_per_μm_eV": 0.98, "onset_above_band_gap_eV": 0.6, "onset_of_direct_absorption_at_10_per_μm_eV": 1.28, "direct_absorption_at_589_nm_per_μm": 44, "efficiency_of_an_ideal_solar_cell_0.5_μm_thick_by_direct_absorption_percent": 6.5}, "structure": {"cell": {"a": 11.947, "b": 7.991, "c": 6.844}, "sites": [["Fr", "8g", 0.1666, 0.3455, 0.25], ["Zn", "4a", 0, 0, 0], ["Ge", "4c", 0, 0.7888, 0.25]], "relaxed_in": "r²SCAN", "starting_structure": "a guess, made by putting other elements into another crystal's structure, with its cell estimated from like compounds, by learned potentials and a fit to DFT's volumes"}, "ground_state": {"method": "r²SCAN", "program": "dft", "energy_above_hull_meV_per_atom": 0, "magnetic_order": "none"}, "notes_on_the_results": {"notes": ["Every transition is moved up by 0.02 eV, which without the coupling would make the least direct gap 0.36 eV, as in HSE06. The coupling widens r²SCAN's least direct gap by 0.02 eV, to 0.37 eV, which the shift makes 0.38 eV. It widens r²SCAN's band gap by 0.02 eV, and the same change turns the 0.36 eV in HSE06 into 0.38 eV.", "Direct absorption that is under 1 per μm, but can still matter in a thick piece, begins at the least direct gap of 0.38 eV.", "Some polarisation reaches 1 per μm at 0.78 eV, and at 1.15 eV all of them do, a spread of 0.36 eV. By axis, it is first reached at 0.78 eV along a, 1.15 eV along b and 1.05 eV along c.", "Up to 7 eV, the mean ε₂, smoothed by 0.1 eV, has peaks of 14 at 2.2 eV and 6.5 at 3.8 eV.", "Light of 589 nm lies above the direct gap, so the index there is the real part of a complex one, which we haven't tested and which can change fast with the wavelength. The mean index doesn't rise from 656 nm to 486, where it is 3.80 and 2.74, so it has no Abbe number.", "Sunlight (AM1.5G) offers 67.1 mA/cm² above the band gap of 0.38 eV, of which a film 500 nm thick on a mirror, with no reflection at its front, absorbs 51.9. With only the radiative loss of a perfect absorber with that gap, a film's efficiency would be 6.5%.", "Without the coupling, by the same functional and shift, absorption would reach 1 per μm at 0.98 eV, which is 0.62 eV above its band gap of 0.36 eV; the spread between polarisations would be 0.38 eV; at 589 nm the absorption would be 43 per μm and the index 3.65; a film's efficiency would be 5.7%.", "The onsets share the error of HSE06's gap. In our tests on 27 semiconductors to which it gave under 1 eV, HSE06 missed the measured gap by 0.2 eV on average.", "The remaining notes are on the crystal's structure and ground state.", "In r²SCAN, a gap as narrow as this crystal's is often half the real one, or less."]}, "run_times": {"this_property": ["r²SCAN single point (8 atoms, 36 k-points): 7 s on 4 vCPUs (AMD EPYC).", "HSE06 single point with band energies (8 atoms, 60 k-points, bands at 5 k-points): 22 s on 32 vCPUs (AMD EPYC).", "r²SCAN+SOC single point with band energies (8 atoms, 48 k-points, with a search for the band edges over many further k-points): 3.2 min on 16 vCPUs (AMD EPYC).", "r²SCAN+SOC single point with independent-particle optics (8 atoms, 105 k-points, 2,835-point k-mesh for the optics, 110 empty bands): 63 min on 32 vCPUs (Intel Xeon).", "r²SCAN single point with independent-particle optics (8 atoms, 105 k-points, 2,835-point k-mesh for the optics, 55 empty bands): 4.7 min on 16 vCPUs (Intel Xeon).", "r²SCAN single point with independent-particle optics (8 atoms, 5×5×5 k-mesh, 55 empty bands, k·p interpolation between the k-points): 4.3 min on 4 vCPUs (AMD EPYC).", "Together these used 36 vCPU-hours."]}}